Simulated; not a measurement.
{"formula": "Na2CdPdCl6", "space_group": "P1", "property": "orbital make-up of the electronic states", "method": {"name": "r²SCAN+rVV10, with Löwdin's projections of the states", "program": "our DFT code", "known_error": "In our tests on 61 crystals, our DFT code and VASP agreed within 0.05 eV on a centre and 1 point on a share nine times in ten, but another choice of orbitals often changes a share by 10 to 60% of itself, and typically moves a centre by 0.1 eV, or by 0.3 for an early metal's d and 0.7 for a metal's p."}, "notes": ["Our DFT code projects the states on free atoms' orbitals, made orthogonal by Löwdin's method, and our own script averages over energy, so counts and shares are approximate.", "A shell's centre is the mean energy of the middle 80% of its filled states, over all its element's atoms, and its marks are the means around their 10% and 90% points. Its count includes its share of the bonds, so a formally empty shell has one too.", "In our tests against measurement (in arXiv:1505.05245 and arXiv:2007.11150), r²SCAN put the d states of Zn and Cd 1.6 to 3.2 eV too high.", "Energies are from the valence-band top, and states are counted down to −12 eV, or −17 for Cd 4d and Cl 3p. A shell may have gaps between its marks, so its centre is a mean and needn't be a level. Weight in a distant band can pull a mark far out, and the centre too.", "The shares of the highest filled and the lowest empty state are means over any states that are degenerate with them. Those within 0.3 eV can differ, since a flatter band nearby can outweigh that state.", "The rest of the states lies in shells that aren't named, such as most elements' outer s, or in no orbital, as between the atoms. Most metals' empty p shells aren't projected on, so their neighbours' counts and shares take in part of that weight.", "The remaining notes are on the crystal's structure and ground state.", "In our tests on compounds of Rh, Ir, Pd, Pt or Au with oxygen or a halogen, the gap in r²SCAN+rVV10 was typically 30 to 50% narrower than HSE06's, which may itself be too wide."], "caution": "The crystal's structure or ground state is in some doubt; see the notes after the results.", "values": {"filled_shells": {"Cd 4d": {"electrons_per_atom": 10.0, "centre_eV": -7.62, "lower_mark_eV": -7.8, "upper_mark_eV": -7.1}, "Pd 4d": {"electrons_per_atom": 8.8, "centre_eV": -1.69, "lower_mark_eV": -4.6, "upper_mark_eV": -0.2}, "Cl 3p": {"electrons_per_atom": 5.6, "centre_eV": -2.54, "lower_mark_eV": -4.5, "upper_mark_eV": -1.1}}, "shares_within_0.3_eV_of_the_valence_band_top_percent": {"Pd 4d": 65, "Cl 3p": 28, "Cd 4d": 1, "the rest": 6}, "shares_within_0.3_eV_of_the_conduction_band_bottom_percent": {"Cl 3p": 46, "Pd 4d": 45, "the rest": 8}, "shares_of_the_highest_filled_state_percent": {"Pd 4d": 57, "Cl 3p": 35, "Cd 4d": 2, "the rest": 7}, "shares_of_the_lowest_empty_state_percent": {"Cl 3p": 45, "Pd 4d": 44, "Cd 4d": 1, "the rest": 11}}, "structure": {"cell": {"a": 6.373, "b": 6.905, "c": 6.852, "alpha": 63.57, "beta": 65.49, "gamma": 89.38}, "sites": [["Na", "1a", 0, 0, 0], ["Na", "1a", 0.4743, 0.504, 0.015], ["Cd", "1a", 0.7842, 0.4099, 0.4278], ["Pd", "1a", 0.2945, 0.926, 0.4141], ["Cl", "1a", 0.0703, 0.1635, 0.2674], ["Cl", "1a", 0.1962, 0.6975, 0.2832], ["Cl", "1a", 0.381, 0.164, 0.5391], ["Cl", "1a", 0.5461, 0.7126, 0.5338], ["Cl", "1a", 0.695, 0.2139, 0.8596], ["Cl", "1a", 0.8854, 0.633, -0.0119]], "relaxed_in": "r²SCAN+rVV10", "starting_structure": "a calculated one from the Alexandria database"}, "ground_state": {"method": "r²SCAN+rVV10", "program": "our DFT code", "energy_above_hull_meV_per_atom": 64, "magnetic_order": "none"}, "notes_on_the_results": {"notes": ["The remaining notes are on the crystal's structure and ground state.", "The crystal's relaxation moved far from the starting structure."]}, "run_times": {"this_property": ["Our DFT code, r²SCAN+rVV10 single point with density of states (10 atoms, 100 k-points, 900-point k-mesh for the density of states): 51 s on 16 vCPUs (Intel Xeon)."]}}